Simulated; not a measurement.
{"formula": "CaYBiSe4", "space_group": "P2/m", "property": "Bader charges", "method": {"name": "r²SCAN+rVV10, with Bader's analysis of the density", "program": "our DFT code", "known_error": "In our tests on over 100 crystals, our DFT code's and VASP's mean charges of an element differed by 0.01 e in the median, and by about 0.3 e at most, in perchlorates, where our DFT code's match a calculation with all the electrons."}, "notes": ["Sites are numbered by element in the order of the structure's list, and are given only where an element's atoms differ by 0.05 e or more.", "A Bader charge is not an oxidation state: in a salt it's usually smaller, and in an alloy it also counts how the atoms share the space.", "Our own script averages the atoms' charges, and gives any maximum of the density on a bond between two like atoms of a non-metal or metalloid to those atoms.", "The values leave out spin–orbit coupling."], "caution": "The crystal's structure or ground state is in some doubt; see the notes after the results.", "values": {"mean_charges_e": {"Ca": 1.51, "Y": 1.97, "Bi": 1.13, "Se": -1.15}, "charges_of_unlike_sites_e": {"Se1": -1.05, "Se2": -1.25}, "mean_basin_volumes_Å3": {"Ca": 14.1, "Y": 15.3, "Bi": 22.9, "Se": 36.5}}, "structure": {"cell": {"a": 7.087, "b": 4.145, "c": 7.121, "beta": 108.45}, "sites": [["Ca", "1a", 0, 0, 0], ["Y", "1g", 0.5, 0, 0.5], ["Bi", "1f", 0, 0.5, 0.5], ["Se", "2m", 0.2541, 0, 0.7457], ["Se", "2n", 0.262, 0.5, 0.2529]], "relaxed_in": "r²SCAN+rVV10", "starting_structure": "a calculated one, made by putting other elements into a structure from the Materials Project or the Crystallography Open Database and relaxing it with the learned potential PET-OMat"}, "ground_state": {"method": "r²SCAN+rVV10", "program": "our DFT code", "energy_above_hull_meV_per_atom": 26, "magnetic_order": "none"}, "notes_on_the_results": {"notes": ["The remaining notes are on the crystal's structure and ground state.", "Spin–orbit coupling narrows the gap in r²SCAN+rVV10 little, if at all. In our tests on such compounds of Pb, Bi or Po, that gap was typically 20 to 30% narrower than HSE06's, which may itself be too wide."]}, "run_times": {"this_property": ["Our DFT code, r²SCAN+rVV10 single point with Bader charges (7 atoms, 210 k-points): 27 s on 4 vCPUs (AMD EPYC)."]}}